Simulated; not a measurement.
{"material": "Rh₂Ge on BAs(001)", "family": "semiconductors under one contact", "design": {"semiconductor": "BAs", "face": "(001)", "contact": "Rh2Ge"}, "name": "Rh₂Ge on BAs(001)", "semiconductor": "BAs", "semiconductor_face": "(001)", "contact": "Rh2Ge", "contact_structure": "Co₂Si type", "contact_space_group": "Pnma", "spin": "none, so any magnetic order is left out", "terminating_element": null, "segregated_element": null, "method": "Periodic cells of alternating semiconductor and contact, each with two interfaces and its own orientation of the contact, which takes the strain. The learned potential PET-MAD chose each cell's endings and arrangement. Our DFT code then relaxed all but the semiconductor's middle in r²SCAN (PAW, 480 eV). A barrier joins r²SCAN's Fermi level to the bulk's HSE06 band edges through the electrostatic potential in that middle, with spin–orbit coupling in the valence edge. It and the interface energy are means of the cell's two interfaces. The interface energy is against the bulk semiconductor and the strained contact, whose strain energy is the learned potential's, at the chemical potentials given, which are in the middle of any range that is left free, and against the pure element for any added atoms. That with no reservoir has each cell at the potentials that favour it least, of those that the two crystals allow. A relaxation has settled once its forces are under 0.12 eV/Å and the next step promises under 0.03 eV, or once they are under 0.35 eV/Å and two steps have gained under 0.03 eV.", "check_against_measurements": {"summary": "The calculated electron barriers were compared with 84 published values, for cleanly laid metals and a few silicides on 16 semiconductors, and their difference between two semiconductors under one contact was 0.42 eV off (root mean square), or 0.38 eV without two partly finished cases. Diamond, SiC, GaN and ZnO were then set aside, as their barriers had been 0.6 to 1.2 eV off in separate checks of changing the contact, and on the other eleven it was 0.30 eV off, against 0.58 eV for predicting none, with barriers that were 0.16 eV too low on average, and nearly 0.4 eV on ZnS, ZnTe and CdTe. The difference between two contacts on one III–V crystal was worse than predicting none, and so was that between two nitrides or other such compounds on Si or Ge. On Ge, counting a later comparison, six of the seven contacts that were calculated under 0.35 eV measure 0.49 to 0.60. The ordered alloys, InAs, GaSb, AlSb, AlP, BP, BAs, BeTe, CdSe, the polar faces of CdS, compound contacts on any of these but Si and Ge, hole barriers, interface energies and the effect of changing the face are unchecked.", "properties": {"electron barrier": {"bar": "missed, with an error in a change of 0.42 eV, against a bar of 0.40 and 1.50 for predicting no change, once two partly finished cases are counted", "least_change_taken_as_resolved": "0.45 eV"}}, "failed": {"a barrier's change between two contacts on one III–V crystal": "an error in a change of 0.22 eV, against a bar of 0.40 and 0.17 for predicting no change", "a barrier's change between two nitrides or other such compounds on Si or Ge": "an error in a change of 0.36 eV, against a bar of 0.40 and 0.26 for predicting no change"}}, "notes": ["arsenic's chemical potential is against its layers as r²SCAN relaxed them, which lie much further apart than in grey arsenic", "every interface is clean and at 0 K; the search lets the outer 3 to 4 Å of each crystal mix, which for a reactive metal can take up most or all of the contact, as that may be only 11 Å thick", "the search is short and can miss the lowest arrangement, and the barriers have no image lowering or band bending", "the k-mesh is shifted to leave out the zone's centre, so states at a band's very edge aren't sampled; a negative barrier means that the Fermi level lies in the band, and its size is rough", "VASP supplied the band edges' small steps from the k-mesh to the true extrema, and the spin–orbit shift"], "caution": "Some of these results are doubtful; see the notes after them.", "electron_barrier_eV": 1.53, "hole_barrier_eV": 0.23, "hse06_band_gap_eV": 1.76, "interface_energy_J_per_m2": 0.75, "interface_energy_with_no_reservoir_J_per_m2": 0.87, "values_are": "means over the cells", "cells_without_a_result": 0, "barrier_standard_error_eV": 0.1, "barrier_standard_error_is": "from the 0.14 eV by which such a contact's cells usually scatter", "chemical_potentials_against_the_elements_eV": {"B": -0.1, "As": -0.1, "Rh": -0.35, "Ge": -0.7}, "cells": [{"contact_face": "(001)", "contact_strains_percent": [5.0, -0.9], "area_angstrom2": 68.7, "formula": "As54B49Ge30Rh60", "electron_barrier_eV": 1.53, "hole_barrier_eV": 0.23, "interface_energy_J_per_m2": 0.8, "k_mesh": [4, 4, 1], "largest_force_eV_per_angstrom": 0.116, "relaxation_settled": true, "thickest_mixed_layer_angstrom": 1.1, "contact_atoms": 90, "contact_atoms_over_3.6_angstrom_from_the_semiconductors": 68, "structure_from_the_learned_potential": {"lattice_angstrom": [[6.769, 0.0, 0.0], [0.0, 10.154, 0.0], [-3.189, 3.657, 40.221]], "species": ["Rh", "Rh", "Rh", "Ge", "Ge", "Ge", "Rh", "Rh", "Rh", "Ge", "B", "Ge", "Rh", "Ge", "Rh", "Rh", "Rh", "Rh", "Rh", "As", "As", "As", "As", "As", "As", "B", "B", "B", "B", "B", "B", "As", "As", "As", "As", "As", "As", "B", "B", "B", "B", "B", "B", "As", "As", "As", "As", "As", "As", "B", "B", "B", "B", "B", "B", "As", "As", "As", "As", "As", "As", "B", "B", "B", "B", "B", "B", "As", "As", "As", "As", "As", "As", "B", "B", "B", "B", "B", "B", "As", "As", "As", "As", "As", "As", "B", "B", "B", "B", "B", "B", "As", "As", "As", "As", "As", "As", "B", "B", "B", "B", "B", "B", "As", "As", "As", "As", "As", "As", "B", "B", "B", "B", "B", "B", "As", "As", "As", "As", "As", "As", "Rh", "Rh", "Rh", "Rh", "Ge", "Ge", "Rh", "Rh", "Ge", "Rh", "Rh", "Rh", "Ge", "Ge", "Ge", "Rh", "Rh", "Rh", "Rh", "Rh", "Rh", "Ge", "Ge", "Ge", "Rh", "Rh", "Rh", "Rh", "Rh", "Rh", "Ge", "Ge", "Ge", "Rh", "Rh", "Rh", "Rh", "Rh", "Rh", "Ge", "Ge", "Ge", "Rh", "Rh", "Rh", "Rh", "Rh", "Rh", "Ge", "Ge", "Ge", "Rh", "Rh", "Rh", "Rh", "Rh", "Rh", "Ge", "Ge", "Ge", "Rh", "Rh", "Rh", "Rh", "Rh", "Rh", "Ge", "Ge", "Ge", "Rh", "Rh", "Rh"], "cartesian_positions_angstrom": [[0.704, 4.352, -13.49], [5.473, 7.564, -13.455], [3.142, 1.067, -13.441], [2.98, 3.631, -13.022], [1.02, 7.054, -12.97], [5.29, 9.914, -12.823], [0.355, 1.556, -12.835], [3.008, 8.358, -12.656], [5.069, 4.958, -12.307], [5.12, 2.338, -11.712], [0.279, 5.174, -11.638], [1.678, 10.108, -11.696], [2.418, 5.583, -11.437], [4.23, 7.126, -10.959], [6.57, 6.941, -10.766], [0.343, 3.354, -10.772], [3.756, 0.249, -10.716], [3.124, 3.08, -10.634], [6.448, 10.069, -10.542], [3.224, 4.918, -9.119], [6.714, 5.106, -9.062], [3.514, 8.627, -9.008], [0.033, 1.7, -8.957], [0.054, 8.458, -8.897], [3.394, 1.622, -8.821], [4.985, 5.08, -7.907], [1.622, 5.074, -7.822], [1.781, 8.468, -7.797], [5.119, 1.716, -7.721], [1.678, 1.642, -7.707], [5.117, 8.492, -7.724], [5.046, 6.754, -6.625], [1.717, 6.758, -6.617], [5.056, 3.428, -6.602], [1.664, 3.393, -6.59], [1.708, 10.125, -6.538], [5.115, 0.014, -6.535], [3.405, 0.002, -5.36], [3.367, 3.4, -5.392], [3.384, 6.757, -5.39], [0.018, -0.011, -5.347], [-0.018, 3.406, -5.387], [-0.004, 6.762, -5.426], [3.385, 1.704, -4.188], [3.382, 5.079, -4.185], [3.39, 8.454, -4.187], [0.001, 1.702, -4.188], [0.002, 5.088, -4.194], [-0.003, 8.444, -4.189], [5.077, 8.461, -2.992], [5.077, 1.692, -2.992], [5.077, 5.077, -2.992], [1.692, 8.461, -2.992], [1.692, 1.692, -2.992], [1.692, 5.077, -2.992], [5.077, 0.0, -1.795], [5.077, 3.384, -1.795], [5.077, 6.769, -1.795], [1.692, 0.0, -1.795], [1.692, 3.384, -1.795], [1.692, 6.769, -1.795], [0.0, 6.769, -0.598], [0.0, 0.0, -0.598], [0.0, 3.384, -0.598], [3.384, 6.769, -0.598], [3.384, 0.0, -0.598], [3.384, 3.384, -0.598], [0.0, 8.461, 0.598], [0.0, 1.692, 0.598], [0.0, 5.077, 0.598], [3.384, 8.461, 0.598], [3.384, 1.692, 0.598], [3.384, 5.077, 0.598], [1.692, 5.077, 1.795], [1.692, 8.461, 1.795], [1.692, 1.692, 1.795], [5.077, 5.077, 1.795], [5.077, 8.461, 1.795], [5.077, 1.692, 1.795], [1.692, 6.769, 2.992], [1.692, 0.0, 2.992], [1.692, 3.384, 2.992], [5.077, 6.769, 2.992], [5.077, 0.0, 2.992], [5.077, 3.384, 2.992], [3.381, 3.384, 4.194], [3.38, 6.769, 4.193], [3.374, -0.002, 4.187], [-0.0, 3.385, 4.184], [0.005, 6.766, 4.181], [0.009, -0.002, 4.185], [3.381, 5.079, 5.396], [3.371, 8.465, 5.39], [3.374, 1.686, 5.386], [0.007, 5.078, 5.378], [0.01, 8.454, 5.373], [0.008, 1.694, 5.377], [5.085, 8.47, 6.54], [5.079, 1.669, 6.547], [5.09, 5.087, 6.576], [1.681, 5.07, 6.595], [1.685, 1.706, 6.606], [1.678, 8.446, 6.612], [5.109, 3.353, 7.713], [5.075, 6.822, 7.756], [5.092, 10.131, 7.753], [1.649, 0.009, 7.795], [1.669, 6.731, 7.824], [1.71, 3.405, 7.844], [3.384, 10.138, 8.891], [3.386, 6.754, 8.97], [3.48, 3.405, 8.972], [6.74, 3.352, 8.979], [6.733, 6.815, 9.017], [6.728, 0.018, 9.046], [3.504, 1.663, 10.021], [6.371, 5.064, 10.06], [3.237, 8.465, 10.106], [3.868, 5.098, 10.17], [0.006, 1.705, 10.279], [6.719, 8.504, 10.302], [1.995, 1.501, 11.783], [4.721, 8.303, 11.88], [1.803, 8.716, 12.072], [6.727, 4.843, 12.358], [4.331, 0.477, 12.464], [2.107, 3.819, 12.508], [4.032, 5.27, 12.619], [6.264, 1.915, 12.709], [6.773, 7.235, 12.749], [3.656, 2.413, 13.827], [6.156, 9.379, 13.87], [1.704, 5.982, 13.945], [3.554, 7.458, 13.918], [1.269, 0.672, 14.012], [5.532, 3.869, 14.196], [3.452, 9.817, 14.657], [1.148, 3.185, 14.756], [5.724, 6.439, 14.772], [3.527, 4.77, 15.494], [5.736, 1.487, 15.476], [1.269, 8.236, 15.463], [5.748, 9.052, 16.227], [1.232, 5.686, 16.275], [3.461, 2.289, 16.263], [3.771, 7.533, 16.425], [6.044, 4.183, 16.562], [1.509, 0.786, 16.439], [6.339, 7.002, 17.499], [1.832, 3.616, 17.527], [4.083, 0.203, 17.462], [4.366, 5.505, 17.756], [6.648, 2.083, 17.758], [2.122, 8.863, 17.734], [6.624, 9.738, 18.477], [2.113, 6.365, 18.5], [4.372, 2.943, 18.503], [4.366, 8.046, 19.19], [6.638, 4.664, 19.248], [2.12, 1.263, 19.207], [6.641, 7.181, 19.931], [2.122, 3.772, 19.966], [4.391, 0.408, 19.904], [4.083, 5.281, 20.17], [6.356, 1.918, 20.192], [1.822, 8.693, 20.176], [6.035, 9.253, 21.22], [1.535, 5.873, 21.237], [3.792, 2.457, 21.237], [3.494, 7.384, 21.439], [5.747, 3.979, 21.501], [1.236, 0.605, 21.494], [5.742, 6.501, 22.166], [1.255, 3.107, 22.233], [3.492, 9.892, 22.179], [3.511, 4.787, 22.871], [5.776, 1.428, 22.922], [1.254, 8.209, 22.944], [5.783, 9.048, 23.651], [1.239, 5.688, 23.654], [3.487, 2.272, 23.671], [3.756, 7.573, 23.873], [6.055, 4.188, 23.949], [1.548, 0.749, 23.959], [6.27, 6.946, 24.863], [1.902, 3.674, 24.973], [4.141, 0.169, 24.891], [4.298, 5.476, 25.066], [6.703, 2.124, 25.129], [2.176, 8.879, 25.312], [6.677, 9.64, 25.988], [2.002, 6.471, 25.949], [4.422, 2.829, 25.96]]}, "structure_relaxed_in_r2scan": {"lattice_angstrom": [[6.769, 0.0, 0.0], [0.0, 10.154, 0.0], [-3.199, 3.597, 40.216]], "species": ["Rh", "Rh", "Rh", "Ge", "Ge", "Ge", "Rh", "Rh", "Rh", "Ge", "B", "Ge", "Rh", "Ge", "Rh", "Rh", "Rh", "Rh", "Rh", "As", "As", "As", "As", "As", "As", "B", "B", "B", "B", "B", "B", "As", "As", "As", "As", "As", "As", "B", "B", "B", "B", "B", "B", "As", "As", "As", "As", "As", "As", "B", "B", "B", "B", "B", "B", "As", "As", "As", "As", "As", "As", "B", "B", "B", "B", "B", "B", "As", "As", "As", "As", "As", "As", "B", "B", "B", "B", "B", "B", "As", "As", "As", "As", "As", "As", "B", "B", "B", "B", "B", "B", "As", "As", "As", "As", "As", "As", "B", "B", "B", "B", "B", "B", "As", "As", "As", "As", "As", "As", "B", "B", "B", "B", "B", "B", "As", "As", "As", "As", "As", "As", "Rh", "Rh", "Rh", "Rh", "Ge", "Ge", "Rh", "Rh", "Ge", "Rh", "Rh", "Rh", "Ge", "Ge", "Ge", "Rh", "Rh", "Rh", "Rh", "Rh", "Rh", "Ge", "Ge", "Ge", "Rh", "Rh", "Rh", "Rh", "Rh", "Rh", "Ge", "Ge", "Ge", "Rh", "Rh", "Rh", "Rh", "Rh", "Rh", "Ge", "Ge", "Ge", "Rh", "Rh", "Rh", "Rh", "Rh", "Rh", "Ge", "Ge", "Ge", "Rh", "Rh", "Rh", "Rh", "Rh", "Rh", "Ge", "Ge", "Ge", "Rh", "Rh", "Rh", "Rh", "Rh", "Rh", "Ge", "Ge", "Ge", "Rh", "Rh", "Rh"], "cartesian_positions_angstrom": [[0.726, 4.317, -13.499], [5.491, 7.629, -13.436], [3.16, 1.096, -13.452], [2.998, 3.644, -13.018], [1.031, 7.088, -12.958], [5.276, 9.945, -12.82], [0.296, 1.567, -12.836], [3.016, 8.385, -12.643], [5.134, 4.974, -12.392], [5.038, 2.376, -11.746], [0.34, 5.137, -11.609], [1.668, 10.143, -11.751], [2.467, 5.623, -11.49], [4.279, 7.113, -11.008], [6.599, 6.932, -10.756], [0.256, 3.286, -10.77], [3.724, 0.277, -10.722], [3.068, 3.105, -10.626], [6.468, 10.026, -10.546], [3.227, 4.936, -9.118], [6.708, 5.082, -9.073], [3.522, 8.633, -9.008], [0.018, 1.668, -8.956], [0.065, 8.435, -8.872], [3.385, 1.64, -8.813], [4.99, 5.085, -7.914], [1.623, 5.074, -7.836], [1.791, 8.458, -7.796], [5.112, 1.699, -7.729], [1.671, 1.641, -7.715], [5.124, 8.489, -7.728], [5.051, 6.752, -6.624], [1.718, 6.753, -6.614], [5.056, 3.42, -6.609], [1.66, 3.387, -6.594], [1.705, 10.122, -6.541], [5.113, 0.01, -6.534], [3.404, -0.001, -5.364], [3.368, 3.396, -5.399], [3.386, 6.752, -5.39], [0.018, -0.013, -5.345], [-0.02, 3.403, -5.392], [-0.001, 6.76, -5.424], [3.383, 1.7, -4.192], [3.383, 5.074, -4.189], [3.388, 8.452, -4.19], [-0.001, 1.7, -4.188], [0.002, 5.084, -4.196], [-0.003, 8.444, -4.188], [5.077, 8.461, -2.992], [5.077, 1.692, -2.992], [5.077, 5.077, -2.992], [1.692, 8.461, -2.992], [1.692, 1.692, -2.992], [1.692, 5.077, -2.992], [5.077, 0.0, -1.795], [5.077, 3.384, -1.795], [5.077, 6.769, -1.795], [1.692, 0.0, -1.795], [1.692, 3.384, -1.795], [1.692, 6.769, -1.795], [0.0, 6.769, -0.598], [0.0, 0.0, -0.598], [0.0, 3.384, -0.598], [3.384, 6.769, -0.598], [3.384, 0.0, -0.598], [3.384, 3.384, -0.598], [0.0, 8.461, 0.598], [0.0, 1.692, 0.598], [0.0, 5.077, 0.598], [3.384, 8.461, 0.598], [3.384, 1.692, 0.598], [3.384, 5.077, 0.598], [1.692, 5.077, 1.795], [1.692, 8.461, 1.795], [1.692, 1.692, 1.795], [5.077, 5.077, 1.795], [5.077, 8.461, 1.795], [5.077, 1.692, 1.795], [1.692, 6.769, 2.992], [1.692, 0.0, 2.992], [1.692, 3.384, 2.992], [5.077, 6.769, 2.992], [5.077, 0.0, 2.992], [5.077, 3.384, 2.992], [3.383, 3.388, 4.196], [3.38, 6.772, 4.194], [3.374, 0.0, 4.188], [-0.001, 3.388, 4.186], [0.007, 6.768, 4.182], [0.011, 0.001, 4.188], [3.383, 5.084, 5.398], [3.371, 8.467, 5.39], [3.374, 1.688, 5.387], [0.004, 5.081, 5.382], [0.01, 8.457, 5.374], [0.009, 1.698, 5.38], [5.086, 8.475, 6.542], [5.079, 1.674, 6.552], [5.09, 5.096, 6.581], [1.683, 5.074, 6.596], [1.688, 1.711, 6.609], [1.68, 8.452, 6.612], [5.107, 3.365, 7.714], [5.074, 6.831, 7.763], [5.092, 10.133, 7.756], [1.651, 0.018, 7.797], [1.669, 6.738, 7.816], [1.708, 3.406, 7.836], [3.388, 10.135, 8.908], [3.379, 6.768, 8.986], [3.486, 3.425, 8.984], [6.74, 3.362, 8.982], [6.74, 6.821, 9.022], [6.732, 0.025, 9.052], [3.536, 1.672, 10.027], [6.385, 5.069, 10.069], [3.23, 8.474, 10.117], [3.86, 5.114, 10.186], [-0.013, 1.723, 10.268], [6.736, 8.498, 10.287], [1.971, 1.539, 11.757], [4.743, 8.317, 11.87], [1.83, 8.726, 12.135], [6.717, 4.876, 12.384], [4.354, 0.463, 12.497], [2.098, 3.825, 12.503], [4.033, 5.24, 12.638], [6.244, 1.904, 12.728], [6.806, 7.263, 12.777], [3.616, 2.366, 13.851], [6.178, 9.377, 13.904], [1.717, 5.984, 13.958], [3.578, 7.45, 13.903], [1.293, 0.696, 13.986], [5.514, 3.827, 14.204], [3.457, 9.794, 14.662], [1.147, 3.209, 14.745], [5.722, 6.417, 14.755], [3.528, 4.728, 15.512], [5.718, 1.501, 15.486], [1.259, 8.215, 15.497], [5.732, 9.024, 16.244], [1.248, 5.675, 16.282], [3.458, 2.256, 16.284], [3.76, 7.5, 16.423], [6.06, 4.173, 16.57], [1.49, 0.774, 16.434], [6.335, 6.968, 17.502], [1.822, 3.592, 17.534], [4.069, 0.169, 17.475], [4.371, 5.48, 17.76], [6.641, 2.066, 17.767], [2.113, 8.851, 17.734], [6.626, 9.732, 18.48], [2.121, 6.352, 18.505], [4.383, 2.929, 18.506], [4.365, 8.017, 19.19], [6.639, 4.652, 19.25], [2.114, 1.263, 19.212], [6.644, 7.181, 19.929], [2.115, 3.766, 19.967], [4.382, 0.399, 19.909], [4.08, 5.267, 20.178], [6.349, 1.903, 20.211], [1.838, 8.689, 20.181], [6.053, 9.256, 21.191], [1.527, 5.865, 21.22], [3.797, 2.465, 21.225], [3.491, 7.373, 21.447], [5.754, 3.977, 21.503], [1.246, 0.599, 21.5], [5.736, 6.513, 22.158], [1.263, 3.106, 22.231], [3.501, 9.905, 22.185], [3.503, 4.796, 22.873], [5.769, 1.432, 22.924], [1.247, 8.209, 22.934], [5.786, 9.068, 23.634], [1.237, 5.687, 23.644], [3.497, 2.26, 23.665], [3.766, 7.596, 23.879], [6.063, 4.198, 23.945], [1.546, 0.764, 23.968], [6.272, 6.973, 24.849], [1.927, 3.667, 24.962], [4.132, 0.158, 24.903], [4.309, 5.49, 25.071], [6.702, 2.141, 25.132], [2.162, 8.88, 25.298], [6.658, 9.63, 25.981], [1.986, 6.456, 25.916], [4.433, 2.813, 25.948]]}}, {"contact_face": "(100)", "contact_strains_percent": [-0.1, -5.6], "area_angstrom2": 57.3, "formula": "As45B40Ge22Rh42", "electron_barrier_eV": 1.53, "hole_barrier_eV": 0.24, "interface_energy_J_per_m2": 0.71, "k_mesh": [4, 4, 1], "largest_force_eV_per_angstrom": 0.08, "relaxation_settled": true, "thickest_mixed_layer_angstrom": 0.0, "contact_atoms": 64, "contact_atoms_over_3.6_angstrom_from_the_semiconductors": 48, "structure_from_the_learned_potential": {"lattice_angstrom": [[3.384, 6.769, 0.0], [-6.769, 3.384, 0.0], [-1.403, 0.576, 37.322]], "species": ["Rh", "Rh", "Rh", "Rh", "Rh", "Rh", "Ge", "Ge", "Ge", "Ge", "Rh", "Rh", "Rh", "Rh", "Rh", "Ge", "As", "As", "As", "As", "As", "B", "B", "B", "B", "B", "As", "As", "As", "As", "As", "B", "B", "B", "B", "B", "As", "As", "As", "As", "As", "B", "B", "B", "B", "B", "As", "As", "As", "As", "As", "B", "B", "B", "B", "B", "As", "As", "As", "As", "As", "B", "B", "B", "B", "B", "As", "As", "As", "As", "As", "B", "B", "B", "B", "B", "As", "As", "As", "As", "As", "B", "B", "B", "B", "B", "As", "As", "As", "As", "As", "B", "B", "B", "B", "B", "As", "As", "As", "As", "As", "Rh", "Rh", "Rh", "Rh", "Rh", "Ge", "Ge", "Ge", "Ge", "Ge", "Rh", "Rh", "Rh", "Rh", "Rh", "Rh", "Rh", "Rh", "Ge", "Ge", "Ge", "Ge", "Rh", "Rh", "Rh", "Rh", "Rh", "Rh", "Rh", "Rh", "Ge", "Ge", "Ge", "Ge", "Rh", "Rh", "Rh", "Rh", "Rh", "Rh", "Rh", "Rh", "Ge", "Ge", "Ge", "Ge", "Rh", "Rh"], "cartesian_positions_angstrom": [[-3.612, 9.402, -13.821], [-0.147, 7.827, -13.685], [-4.037, 4.254, -13.405], [-0.765, 2.522, -13.366], [0.593, 5.162, -12.899], [-2.68, 6.812, -12.707], [-1.683, 9.059, -12.255], [-5.103, 6.294, -12.212], [-1.745, 4.604, -12.196], [1.703, 7.333, -12.157], [-6.189, 4.225, -11.302], [-4.229, 8.501, -11.102], [-3.222, 3.145, -10.825], [-0.299, 6.695, -10.722], [-0.131, 3.511, -10.675], [-2.684, 6.796, -10.284], [-3.364, 4.837, -9.049], [0.018, 1.666, -9.034], [0.001, 8.397, -9.005], [-0.013, 5.098, -8.933], [-3.415, 8.882, -8.883], [-5.055, 5.065, -7.832], [-1.69, 1.641, -7.801], [-1.683, 8.516, -7.781], [-1.715, 5.021, -7.764], [1.678, 5.131, -7.737], [-5.052, 6.768, -6.625], [-1.725, 6.77, -6.612], [-1.679, 3.348, -6.588], [-5.056, 3.411, -6.562], [1.674, 6.786, -6.534], [-0.031, 6.779, -5.382], [-3.37, 3.382, -5.373], [-3.388, 6.773, -5.388], [-6.764, 3.393, -5.37], [0.016, 3.37, -5.405], [-3.393, 1.694, -4.181], [-3.377, 5.081, -4.189], [-3.384, 8.463, -4.188], [0.008, 1.697, -4.184], [-0.004, 5.073, -4.199], [1.692, 5.077, -2.992], [-1.692, 1.692, -2.992], [-1.692, 5.077, -2.992], [-1.692, 8.461, -2.992], [-5.077, 5.077, -2.992], [1.692, 6.769, -1.795], [-1.692, 3.384, -1.795], [-1.692, 6.769, -1.795], [-5.077, 3.384, -1.795], [1.692, 3.384, -1.795], [-3.384, 6.769, -0.598], [-6.769, 3.384, -0.598], [0.0, 3.384, -0.598], [0.0, 6.769, -0.598], [-3.384, 3.384, -0.598], [-3.384, 8.461, 0.598], [0.0, 1.692, 0.598], [0.0, 5.077, 0.598], [-3.384, 1.692, 0.598], [-3.384, 5.077, 0.598], [-1.692, 5.077, 1.795], [-1.692, 8.461, 1.795], [-5.077, 5.077, 1.795], [1.692, 5.077, 1.795], [-1.692, 1.692, 1.795], [-1.692, 6.769, 2.992], [-5.077, 3.384, 2.992], [-5.077, 6.769, 2.992], [1.692, 6.769, 2.992], [-1.692, 3.384, 2.992], [0.0, 3.386, 4.182], [0.001, 6.767, 4.192], [-3.389, 3.379, 4.184], [-3.382, 6.77, 4.187], [-3.388, 10.153, 4.192], [0.004, 5.069, 5.386], [-3.384, 1.692, 5.392], [-3.389, 5.072, 5.372], [-3.382, 8.46, 5.394], [-0.006, 1.702, 5.38], [-1.699, 5.056, 6.561], [-5.083, 5.085, 6.56], [-1.693, 1.707, 6.587], [1.696, 5.064, 6.594], [-1.688, 8.46, 6.599], [1.707, 6.777, 7.759], [-1.712, 6.724, 7.756], [-5.066, 3.425, 7.773], [-5.079, 6.74, 7.8], [-1.698, 3.401, 7.809], [-0.004, 6.753, 8.9], [-6.747, 3.399, 8.957], [-3.38, 6.713, 8.994], [-0.009, 3.365, 9.01], [-3.391, 3.467, 9.016], [-0.203, 8.474, 10.022], [-3.345, 8.43, 10.095], [0.139, 5.1, 10.151], [-0.041, 1.665, 10.221], [-3.382, 5.119, 10.376], [-1.994, 1.054, 11.556], [1.856, 5.083, 11.877], [-1.723, 8.299, 11.875], [-1.236, 5.41, 12.076], [-5.287, 5.093, 12.124], [-2.051, 3.185, 12.556], [-3.107, 9.73, 13.272], [0.543, 3.671, 13.383], [-3.293, 5.564, 13.441], [-0.003, 7.404, 13.534], [-4.052, 3.228, 13.934], [-0.741, 1.638, 14.0], [-2.225, 7.366, 14.58], [1.336, 5.63, 14.639], [-1.511, 4.309, 14.82], [-5.03, 5.732, 15.132], [-6.297, 3.141, 15.75], [-2.915, 1.477, 15.771], [-3.997, 7.794, 16.349], [-0.604, 6.142, 16.279], [-3.977, 3.561, 16.403], [-0.619, 1.857, 16.449], [-2.9, 5.687, 16.927], [0.423, 4.012, 16.927], [-1.649, 8.247, 17.609], [1.73, 6.548, 17.601], [-5.44, 4.882, 17.994], [-2.072, 3.192, 18.018], [-4.171, 7.442, 18.749], [-0.778, 5.753, 18.735], [-3.086, 9.603, 19.158], [0.292, 7.907, 19.157], [-3.089, 5.362, 19.386], [0.281, 3.666, 19.373], [-4.168, 3.214, 19.836], [-0.788, 1.512, 19.834], [-2.056, 7.455, 20.522], [1.344, 5.754, 20.536], [-5.065, 5.685, 20.9], [-1.656, 3.989, 20.938], [-6.3, 3.167, 21.628], [-2.938, 1.454, 21.617], [-3.99, 7.804, 22.088], [-0.621, 6.071, 22.032], [-3.985, 3.556, 22.271], [-0.636, 1.858, 22.306], [-2.947, 5.721, 22.699], [0.486, 3.983, 22.735]]}, "structure_relaxed_in_r2scan": {"lattice_angstrom": [[3.384, 6.769, 0.0], [-6.769, 3.384, 0.0], [-1.384, 0.598, 37.297]], "species": ["Rh", "Rh", "Rh", "Rh", "Rh", "Rh", "Ge", "Ge", "Ge", "Ge", "Rh", "Rh", "Rh", "Rh", "Rh", "Ge", "As", "As", "As", "As", "As", "B", "B", "B", "B", "B", "As", "As", "As", "As", "As", "B", "B", "B", "B", "B", "As", "As", "As", "As", "As", "B", "B", "B", "B", "B", "As", "As", "As", "As", "As", "B", "B", "B", "B", "B", "As", "As", "As", "As", "As", "B", "B", "B", "B", "B", "As", "As", "As", "As", "As", "B", "B", "B", "B", "B", "As", "As", "As", "As", "As", "B", "B", "B", "B", "B", "As", "As", "As", "As", "As", "B", "B", "B", "B", "B", "As", "As", "As", "As", "As", "Rh", "Rh", "Rh", "Rh", "Rh", "Ge", "Ge", "Ge", "Ge", "Ge", "Rh", "Rh", "Rh", "Rh", "Rh", "Rh", "Rh", "Rh", "Ge", "Ge", "Ge", "Ge", "Rh", "Rh", "Rh", "Rh", "Rh", "Rh", "Rh", "Rh", "Ge", "Ge", "Ge", "Ge", "Rh", "Rh", "Rh", "Rh", "Rh", "Rh", "Rh", "Rh", "Ge", "Ge", "Ge", "Ge", "Rh", "Rh"], "cartesian_positions_angstrom": [[-3.652, 9.391, -13.792], [-0.168, 7.856, -13.618], [-4.033, 4.244, -13.41], [-0.746, 2.529, -13.378], [0.582, 5.176, -12.909], [-2.731, 6.768, -12.715], [-1.744, 9.046, -12.235], [-5.139, 6.322, -12.241], [-1.761, 4.59, -12.183], [1.706, 7.355, -12.138], [-6.189, 4.256, -11.287], [-4.244, 8.502, -11.118], [-3.262, 3.122, -10.834], [-0.316, 6.691, -10.72], [-0.131, 3.508, -10.671], [-2.691, 6.831, -10.275], [-3.361, 4.854, -9.043], [0.029, 1.664, -9.016], [-0.001, 8.382, -8.992], [0.005, 5.102, -8.932], [-3.41, 8.885, -8.868], [-5.05, 5.064, -7.823], [-1.686, 1.639, -7.81], [-1.673, 8.51, -7.777], [-1.704, 5.018, -7.774], [1.684, 5.125, -7.733], [-5.054, 6.767, -6.613], [-1.722, 6.764, -6.608], [-1.676, 3.347, -6.589], [-5.049, 3.406, -6.555], [1.676, 6.784, -6.531], [-0.028, 6.778, -5.379], [-3.365, 3.383, -5.372], [-3.385, 6.774, -5.389], [-6.762, 3.393, -5.37], [0.017, 3.367, -5.402], [-3.392, 1.693, -4.18], [-3.376, 5.081, -4.189], [-3.383, 8.462, -4.187], [0.007, 1.695, -4.182], [-0.003, 5.07, -4.199], [1.692, 5.077, -2.992], [-1.692, 1.692, -2.992], [-1.692, 5.077, -2.992], [-1.692, 8.461, -2.992], [-5.077, 5.077, -2.992], [1.692, 6.769, -1.795], [-1.692, 3.384, -1.795], [-1.692, 6.769, -1.795], [-5.077, 3.384, -1.795], [1.692, 3.384, -1.795], [-3.384, 6.769, -0.598], [-6.769, 3.384, -0.598], [0.0, 3.384, -0.598], [0.0, 6.769, -0.598], [-3.384, 3.384, -0.598], [-3.384, 8.461, 0.598], [0.0, 1.692, 0.598], [0.0, 5.077, 0.598], [-3.384, 1.692, 0.598], [-3.384, 5.077, 0.598], [-1.692, 5.077, 1.795], [-1.692, 8.461, 1.795], [-5.077, 5.077, 1.795], [1.692, 5.077, 1.795], [-1.692, 1.692, 1.795], [-1.692, 6.769, 2.992], [-5.077, 3.384, 2.992], [-5.077, 6.769, 2.992], [1.692, 6.769, 2.992], [-1.692, 3.384, 2.992], [-0.001, 3.391, 4.183], [0.0, 6.769, 4.193], [-3.39, 3.383, 4.185], [-3.382, 6.772, 4.188], [-3.388, 10.158, 4.191], [-0.002, 5.073, 5.392], [-3.389, 1.696, 5.39], [-3.392, 5.076, 5.376], [-3.385, 8.464, 5.391], [-0.011, 1.708, 5.38], [-1.706, 5.062, 6.574], [-5.089, 5.094, 6.565], [-1.698, 1.715, 6.585], [1.694, 5.074, 6.593], [-1.694, 8.47, 6.594], [1.7, 6.788, 7.756], [-1.725, 6.743, 7.762], [-5.08, 3.43, 7.769], [-5.084, 6.753, 7.802], [-1.708, 3.4, 7.817], [-0.013, 6.769, 8.902], [-6.759, 3.406, 8.967], [-3.394, 6.737, 9.017], [-0.009, 3.38, 9.017], [-3.412, 3.482, 9.022], [-0.235, 8.499, 10.026], [-3.394, 8.457, 10.119], [0.119, 5.115, 10.13], [-0.01, 1.681, 10.208], [-3.374, 5.126, 10.376], [-1.974, 1.095, 11.477], [1.795, 5.211, 11.912], [-1.765, 8.198, 11.875], [-1.244, 5.344, 12.061], [-5.282, 5.085, 12.147], [-2.058, 3.151, 12.557], [-3.051, 9.726, 13.249], [0.57, 3.654, 13.354], [-3.272, 5.576, 13.476], [0.068, 7.374, 13.491], [-4.045, 3.225, 13.927], [-0.728, 1.6, 13.998], [-2.138, 7.369, 14.593], [1.358, 5.609, 14.656], [-1.465, 4.311, 14.769], [-5.039, 5.727, 15.134], [-6.287, 3.114, 15.751], [-2.894, 1.483, 15.746], [-3.984, 7.772, 16.338], [-0.576, 6.149, 16.286], [-3.964, 3.548, 16.398], [-0.608, 1.843, 16.455], [-2.885, 5.665, 16.892], [0.42, 4.002, 16.928], [-1.644, 8.214, 17.583], [1.726, 6.514, 17.567], [-5.419, 4.884, 17.987], [-2.059, 3.199, 18.028], [-4.165, 7.432, 18.751], [-0.78, 5.742, 18.748], [-3.089, 9.59, 19.132], [0.311, 7.892, 19.134], [-3.09, 5.339, 19.365], [0.288, 3.656, 19.384], [-4.177, 3.183, 19.812], [-0.772, 1.503, 19.814], [-2.046, 7.467, 20.501], [1.36, 5.769, 20.515], [-5.048, 5.645, 20.901], [-1.683, 3.953, 20.936], [-6.303, 3.162, 21.621], [-2.939, 1.445, 21.612], [-3.976, 7.797, 22.06], [-0.626, 6.053, 21.983], [-3.979, 3.557, 22.263], [-0.627, 1.852, 22.291], [-2.936, 5.724, 22.689], [0.492, 3.981, 22.679]]}}], "notes_on_the_results": {"notes": ["in cells 1 and 2 the two interfaces together are rich in the semiconductor's anions, as the search could choose among a face's endings and add atoms; a real contact with fewer to draw on could have another barrier", "the search could add or remove atoms at the chemical potentials given, as if from a reservoir, and the interface energy includes what that gained; had the two crystals been their only source, with pure elements left over, the same cells would give 0.87 J/m², or less if those elements reacted in turn"]}, "run_times": ["structure search with the learned potential PET-MAD, 2 runs (149 to 193 atoms): 719 to 1,119 s each on 16 vCPUs (AMD EPYC, Intel Xeon).", "r²SCAN relaxation in our DFT code, 2 runs (149 to 193 atoms): 160 to 222 s each on 16 vCPUs (AMD EPYC, Intel Xeon).", "r²SCAN single point in our DFT code (193 atoms): 322 s on 60 vCPUs (AMD EPYC).", "r²SCAN single point in our DFT code (149 atoms): 192 s on 16 vCPUs (AMD EPYC)."]}